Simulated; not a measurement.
{"material": "amorphous SiO₂/largely crystalline HfO₂ with an oxide layer of 50% Nb and 50% Tm", "family": "dipole layers between amorphous silica and largely crystalline hafnia", "design": {"dopant": "Tm", "codopant": "Nb", "share": 50}, "added_cations_1e14_per_cm2": {"Nb": 3.63, "Tm": 3.63}, "method": "Learned potentials made this structure. NEP89 quenched the two films, and PET-MAD relaxed them, and then, with every mass set to 25 u, melted the middle of the stack at 5000 K, held it at 3200 K for 4.5 ps, cooled it to 1400 K in 9 ps and then to 100 K, and relaxed it. r²SCAN in our DFT code at 500 eV (PAW, Γ point, dipole correction) then relaxed it for up to 12 steps, towards 0.12 eV/Å. Atoms tagged 0 stayed where the potentials put them, and those tagged 2 moved as one body. The undoped stacks' and crystalline oxides' values were calculated beforehand in our DFT code, with the same PAW files. A threshold shift is the vacuum step of a blank, which is the same stack with a layer of HfO₂, less this stack's. The learned potential is poor for open 4f shells, so it melted Lu in place of Tm, and only the DFT relaxation tells the two apart. There Tm is trivalent, with its 4f electrons held in the core, so their levels are left out of the gap.", "check_against_measurements": "This method missed its check: for six elements, differences between mean shifts were 0.32 V off, where 0.25 was allowed and predicting no change gives 0.44. That supports a large change's direction, and not its size. The other quantities are unchecked. No measured shift was compared for Nb. No measured shift was compared for Tm.", "limits": "There is no silicon channel, gate metal or fixed charge, and the layer was put at the interface by hand. The potentials have no explicit long-range electrostatics. PET-MAD's energies favour large dipoles more than r²SCAN's do, so it probably exaggerates differences between layers. The slab's free faces can set its gap. The melt's height is fixed by an assumed volume for each oxide, which the added thickness mostly repeats.", "note": "This is one small glass. Its step scatters from glass to glass by 0.6 to 1.2 V, depending on the layer, so only the mean of many is a prediction. A state's shares are as our DFT code divides it among the atoms, and another division would give other shares.", "caution": "Some of these results are doubtful; see the notes after them.", "zero_of_the_shifts": "The blank only adds HfO₂ to HfO₂, which should shift nothing, yet its vacuum step lies 0.26 ± 0.05 V from that of the stack with no layer, for an unknown cause. So the zero of these shifts is unsure by about that much, and those from the blank were mostly more negative than the measured ones. This layer's mean shift is negative from the blank and positive from the stack with no layer, so the calculation doesn't show which way it moves a threshold.", "threshold_shift_of_all_cells_V": {"mean": -0.153, "standard_error": 0.073, "cells": 128, "mean_from_the_stack_with_no_layer": 0.112}, "r2SCAN": {"vacuum_step_hafnia_less_silica_eV": -2.026, "slab_gap_eV": 2.723, "highest_filled_state_shares": {"O": 0.95, "Si": 0.02, "Hf": 0.0, "Tm": 0.01, "Nb": 0.01}, "lowest_empty_state_shares": {"O": 0.31, "Si": 0.03, "Hf": 0.0, "Tm": 0.0, "Nb": 0.66}, "threshold_shift_V": 0.688, "largest_force_left_eV_per_angstrom": 0.203, "dopants": {"Nb": {"effective_coordination_number": 4.99, "oxygen_bond_angstrom": 1.944, "share_of_its_oxygens_on_Si": 0.67, "share_of_its_oxygens_on_Hf": 0.29}, "Tm": {"effective_coordination_number": 5.24, "oxygen_bond_angstrom": 2.196, "share_of_its_oxygens_on_Si": 0.32, "share_of_its_oxygens_on_Hf": 0.68}}, "Si_O_Si_bridges": 36, "oxygens_on_one_Si": 24, "O_O_bonds": 0}, "structure_from_the_learned_potentials": {"cell_angstrom": [10.5, 10.5, 30.0], "elements": "O Si O O O O Si O O O Si O O O Si O O Si O Si O Si O O O Si O Si Si O Si Si O O O O Si O O O O O Si O O O O O Si Si Si Si O O O O O O O O Si O O Si Si Si O O Si O Si O Hf O O O Hf Hf Hf O O O Hf Hf O O O Hf Hf O O Hf O O O O Hf O O Hf Hf Hf O O O O O O Hf O Hf O O O O O Hf O Hf Hf O Hf O Hf O O O O O O Hf O Hf O O O O O Hf Hf O O O O O O Tm Tm O O Nb O Nb O O O O O O O Nb Nb O O Tm O Tm O", "tags": "101011110110010110111010100010111101110000100001001010100100000101101100222222211122122112121111122112221122211121212121212121212211221212111211111111111111111111111111", "positions_angstrom": [[6.351, 2.284, 11.5], [9.276, 6.598, 9.094], [5.33, 8.615, 11.027], [2.996, 5.014, 5.377], [8.699, 3.103, 10.39], [8.858, 6.301, 10.624], [4.846, 6.704, 16.902], [9.887, 2.494, 13.658], [1.563, 6.036, 7.108], [6.863, 6.49, 12.28], [2.943, 7.359, 12.519], [9.256, 2.443, 7.661], [2.486, 1.594, 9.101], [9.688, 8.773, 15.118], [8.118, 1.306, 7.55], [8.528, 0.917, 11.505], [4.773, 4.203, 12.388], [5.619, 5.34, 8.648], [2.749, 8.501, 11.383], [3.928, 9.403, 10.729], [5.173, 8.346, 16.784], [3.418, 9.474, 7.631], [4.428, 1.956, 13.432], [8.483, 7.932, 8.575], [8.499, 4.432, 12.592], [4.455, 5.193, 6.08], [5.246, 6.572, 5.717], [1.819, 4.564, 6.444], [5.646, 2.931, 12.887], [4.248, 5.209, 7.738], [4.34, 1.722, 17.577], [1.748, 2.803, 9.886], [1.72, 7.772, 13.599], [0.947, 2.149, 11.109], [0.328, 7.123, 9.04], [8.318, 5.136, 15.318], [8.648, 10.358, 12.706], [2.94, 3.805, 10.368], [0.644, 3.569, 8.948], [4.739, 2.2, 7.794], [10.146, 8.079, 6.666], [4.772, 8.794, 7.055], [9.022, 10.231, 15.528], [6.522, 4.073, 8.129], [7.016, 1.912, 6.516], [3.622, 9.763, 9.234], [6.17, 6.789, 8.176], [4.032, 0.274, 11.561], [5.922, 2.996, 7.038], [5.887, 7.631, 6.802], [7.623, 1.919, 10.506], [8.675, 8.676, 7.15], [4.993, 3.232, 17.782], [8.685, 10.321, 7.199], [2.514, 0.063, 13.65], [0.257, 4.085, 6.341], [2.465, 3.141, 6.965], [4.359, 7.502, 13.292], [2.119, 8.528, 7.484], [7.323, 1.287, 8.965], [10.026, 3.853, 7.794], [3.101, 0.407, 6.898], [5.366, 3.873, 5.778], [8.428, 5.947, 12.138], [0.922, 7.451, 7.547], [4.048, 0.455, 13.155], [10.255, 10.023, 12.902], [9.201, 5.213, 8.195], [3.924, 4.796, 11.165], [5.104, 5.352, 10.166], [3.167, 1.871, 7.646], [7.318, 8.254, 6.312], [9.621, 2.436, 23.094], [8.266, 9.44, 24.554], [3.015, 5.936, 24.564], [8.266, 5.936, 24.556], [9.634, 5.935, 23.087], [6.964, 4.184, 24.193], [9.633, 9.437, 23.085], [8.185, 4.066, 17.908], [0.346, 4.039, 16.575], [1.821, 0.038, 19.402], [1.719, 7.686, 24.194], [6.971, 7.687, 24.185], [10.394, 4.109, 19.389], [8.207, 0.7, 22.604], [5.816, 2.438, 24.622], [5.984, 9.758, 15.743], [4.504, 7.739, 20.064], [2.957, 4.178, 22.613], [6.898, 1.939, 19.831], [1.711, 0.688, 24.201], [4.952, 6.372, 18.539], [4.411, 9.698, 21.015], [0.84, 6.014, 21.142], [6.394, 8.896, 19.673], [1.557, 4.226, 20.893], [0.563, 2.436, 24.623], [5.486, 4.184, 22.809], [6.781, 0.198, 20.634], [8.166, 3.46, 19.843], [4.381, 5.936, 23.091], [0.238, 4.184, 22.811], [5.826, 5.941, 24.614], [3.374, 6.414, 16.371], [4.288, 5.912, 20.952], [2.97, 7.688, 22.61], [5.485, 0.69, 22.809], [4.369, 2.438, 23.1], [2.699, 7.961, 19.435], [3.264, 0.883, 20.481], [4.297, 2.638, 20.925], [5.827, 9.435, 24.615], [7.865, 10.005, 16.664], [5.496, 7.688, 22.797], [9.277, 6.909, 19.44], [6.964, 0.689, 24.192], [6.661, 4.641, 20.173], [4.381, 9.438, 23.093], [9.61, 5.621, 17.777], [3.007, 2.439, 24.582], [0.716, 7.616, 19.96], [8.208, 4.177, 22.605], [4.818, 4.332, 19.69], [0.574, 5.94, 24.618], [10.394, 0.531, 15.809], [3.015, 9.439, 24.565], [2.658, 4.157, 19.225], [0.237, 0.691, 22.81], [2.956, 0.7, 22.614], [1.188, 3.202, 18.06], [0.128, 8.968, 18.105], [1.713, 4.183, 24.2], [8.258, 2.438, 24.573], [9.218, 6.736, 13.345], [0.248, 7.687, 22.801], [9.437, 2.324, 21.035], [8.221, 7.688, 22.6], [10.487, 0.718, 20.324], [1.143, 0.039, 17.453], [8.553, 10.421, 19.86], [0.573, 9.434, 24.616], [5.108, 0.944, 16.372], [10.402, 6.414, 15.834], [5.904, 5.807, 16.128], [8.146, 0.271, 14.243], [10.2, 4.507, 14.474], [8.301, 8.627, 18.646], [4.519, 0.819, 18.909], [7.689, 9.135, 12.295], [6.106, 8.107, 12.693], [0.54, 4.532, 12.476], [1.092, 9.477, 14.151], [0.01, 9.311, 20.992], [8.257, 7.134, 17.078], [0.033, 1.531, 18.359], [0.938, 6.286, 18.338], [6.486, 3.195, 14.215], [2.95, 5.947, 11.778], [5.166, 9.954, 13.846], [8.49, 7.019, 15.186], [10.003, 3.12, 11.952], [1.884, 9.345, 15.937], [1.535, 2.148, 20.756], [1.616, 7.314, 16.706], [6.949, 8.123, 14.639], [6.656, 3.942, 16.157], [2.662, 1.79, 17.344]]}, "structure_after_r2SCAN": {"cell_angstrom": [10.5, 10.5, 30.0], "elements": "O Si O O O O Si O O O Si O O O Si O O Si O Si O Si O O O Si O Si Si O Si Si O O O O Si O O O O O Si O O O O O Si Si Si Si O O O O O O O O Si O O Si Si Si O O Si O Si O Hf O O O Hf Hf Hf O O O Hf Hf O O O Hf Hf O O Hf O O O O Hf O O Hf Hf Hf O O O O O O Hf O Hf O O O O O Hf O Hf Hf O Hf O Hf O O O O O O Hf O Hf O O O O O Hf Hf O O O O O O Tm Tm O O Nb O Nb O O O O O O O Nb Nb O O Tm O Tm O", "tags": "101011110110010110111010100010111101110000100001001010100100000101101100222222211122122112121111122112221122211121212121212121212211221212111211111111111111111111111111", "positions_angstrom": [[6.325, 2.197, 11.47], [9.276, 6.598, 9.094], [5.303, 8.658, 10.966], [2.996, 5.014, 5.377], [8.646, 3.119, 10.338], [8.849, 6.285, 10.615], [4.982, 6.675, 16.522], [9.968, 2.562, 13.624], [1.563, 6.036, 7.108], [6.828, 6.447, 12.216], [2.949, 7.331, 12.511], [9.256, 2.443, 7.661], [2.486, 1.594, 9.101], [9.547, 8.621, 14.962], [8.118, 1.306, 7.55], [8.586, 0.94, 11.45], [4.81, 4.18, 12.365], [5.619, 5.34, 8.648], [2.725, 8.463, 11.369], [3.875, 9.404, 10.724], [5.109, 8.332, 16.52], [3.418, 9.474, 7.631], [4.374, 1.959, 13.402], [8.483, 7.932, 8.575], [8.427, 4.358, 12.543], [4.455, 5.193, 6.08], [5.246, 6.572, 5.717], [1.819, 4.564, 6.444], [5.636, 2.872, 12.835], [4.248, 5.209, 7.738], [4.422, 1.646, 17.44], [1.741, 2.791, 9.888], [1.729, 7.686, 13.592], [0.932, 2.09, 11.08], [0.328, 7.123, 9.04], [8.494, 5.002, 15.425], [8.689, 10.293, 12.568], [2.939, 3.777, 10.38], [0.644, 3.569, 8.948], [4.739, 2.2, 7.794], [10.146, 8.079, 6.666], [4.772, 8.794, 7.055], [9.007, 10.106, 15.367], [6.522, 4.073, 8.129], [7.016, 1.912, 6.516], [3.622, 9.763, 9.234], [6.17, 6.789, 8.176], [3.908, 0.295, 11.519], [5.922, 2.996, 7.038], [5.887, 7.631, 6.802], [7.613, 1.909, 10.48], [8.675, 8.676, 7.15], [4.999, 3.179, 17.534], [8.685, 10.321, 7.199], [2.521, 0.016, 13.688], [0.257, 4.085, 6.341], [2.465, 3.141, 6.965], [4.382, 7.528, 13.239], [2.119, 8.528, 7.484], [7.323, 1.287, 8.965], [10.026, 3.853, 7.794], [3.101, 0.407, 6.898], [5.366, 3.873, 5.778], [8.38, 5.876, 12.101], [0.922, 7.451, 7.547], [4.009, 0.457, 13.102], [10.282, 9.907, 12.785], [9.201, 5.213, 8.195], [3.931, 4.77, 11.16], [5.092, 5.35, 10.158], [3.167, 1.871, 7.646], [7.318, 8.254, 6.312], [9.368, 2.474, 22.648], [8.013, 9.478, 24.109], [2.762, 5.974, 24.118], [8.013, 5.974, 24.11], [9.381, 5.973, 22.641], [6.712, 4.221, 23.748], [9.381, 9.475, 22.64], [8.084, 4.109, 17.818], [0.478, 4.003, 16.373], [1.466, -0.273, 19.429], [1.466, 7.724, 23.748], [6.718, 7.724, 23.74], [10.409, 4.118, 19.068], [7.954, 0.738, 22.158], [5.563, 2.476, 24.176], [6.017, 9.749, 15.544], [4.402, 7.718, 19.582], [2.705, 4.216, 22.167], [6.513, 2.472, 19.857], [1.458, 0.726, 23.756], [4.995, 6.318, 18.139], [4.046, 9.644, 20.591], [0.97, 6.109, 20.843], [6.22, 8.889, 19.483], [1.555, 4.338, 20.418], [0.311, 2.474, 24.178], [5.234, 4.222, 22.364], [6.397, 0.441, 20.117], [7.965, 3.808, 19.787], [4.129, 5.974, 22.646], [-0.015, 4.222, 22.365], [5.573, 5.979, 24.168], [3.608, 6.147, 15.912], [3.999, 5.912, 20.506], [2.717, 7.726, 22.164], [5.232, 0.728, 22.364], [4.116, 2.476, 22.655], [2.681, 8.027, 18.674], [2.999, 0.859, 20.058], [3.988, 2.633, 20.558], [5.574, 9.473, 24.17], [7.843, 10.016, 16.498], [5.244, 7.726, 22.352], [9.275, 6.751, 19.378], [6.711, 0.727, 23.747], [6.51, 5.101, 19.927], [4.128, 9.476, 22.648], [9.646, 5.542, 17.54], [2.754, 2.477, 24.136], [0.644, 7.667, 19.668], [7.955, 4.215, 22.159], [4.829, 4.256, 19.439], [0.321, 5.978, 24.172], [10.513, 0.248, 15.535], [2.762, 9.477, 24.12], [2.663, 4.156, 18.773], [-0.015, 0.728, 22.365], [2.704, 0.738, 22.169], [1.157, 3.024, 17.861], [-0.137, 8.895, 17.924], [1.46, 4.221, 23.754], [8.005, 2.476, 24.127], [9.168, 6.595, 13.354], [-0.005, 7.725, 22.355], [9.221, 2.402, 20.63], [7.968, 7.726, 22.154], [10.098, 0.762, 19.897], [1.108, -0.267, 17.354], [8.11, 10.792, 19.246], [0.321, 9.472, 24.171], [5.049, 0.877, 16.189], [10.432, 6.419, 15.737], [6.242, 5.991, 15.763], [8.187, 0.236, 14.088], [10.302, 4.63, 14.304], [8.247, 8.565, 18.738], [4.793, 0.786, 18.794], [7.733, 9.088, 12.119], [6.122, 8.103, 12.576], [0.484, 4.557, 12.235], [1.074, 9.424, 14.098], [-0.744, 9.307, 20.5], [8.296, 7.178, 17.029], [-0.027, 1.342, 17.954], [0.915, 6.312, 18.18], [6.527, 3.074, 14.142], [2.961, 5.906, 11.799], [5.208, 9.981, 13.673], [8.341, 6.935, 15.169], [9.974, 3.084, 11.873], [1.914, 9.11, 15.879], [1.329, 2.176, 20.137], [1.869, 7.056, 16.511], [6.933, 8.164, 14.478], [6.716, 3.942, 16.012], [2.745, 1.508, 17.565]]}, "notes_on_the_results": {"known_limit": "Where our DFT code holds a lanthanide's 4f shell in the core, it uses pslibrary's PAW files with an added f projector. That projector was set by agreement with VASP, so a repeat in VASP isn't wholly independent. "}, "run_times": ["melt and quench of 2 cells with the learned potential PET-MAD, 64 runs (168 atoms): 2,195 to 6,364 s each on 4 vCPUs (AMD EPYC, Intel Xeon).", "r²SCAN relaxation in our DFT code, 128 runs (168 atoms): 156 to 834 s each on 16 vCPUs (AMD EPYC, Intel Xeon).", "HSE06 single point in our DFT code, 4 runs (168 atoms): 662 to 961 s each on 16 vCPUs (AMD EPYC)."]}